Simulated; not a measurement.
{"formula": "InAlP2", "space_group": "I-42d", "property": "point defect", "of": {"defect": "interstitial H"}, "method": {"name": "r²SCAN supercell at one k-point, searched from several starting structures in PBEsol, corrected for its size, and set against HSE06's band edges", "program": "VASP 6.6.1, with our DFT code for the band edges and the permittivity, and pydefect 0.10.1 for the correction", "known_error": "Hydrogen's levels were 0.07 eV from measured ones on average in eight semiconductors; formation energies were 0.5 eV off for Schottky and Frenkel pairs, nearly all in halides, and a like calculation of neutral oxygen vacancies was 0.8 eV off."}, "notes": ["Charges from +1 to −1 were calculated, in a supercell of 48 atoms whose images lie 10.6 Å apart. There, at one mean-value k-point, away from Γ, VASP relaxed ten defect structures with PBEsol, and then, with r²SCAN, the best at each charge that the defect held. A relaxation stops, often at its first step in the second functional, once it is predicted to gain under 4 meV more in the first or 8 meV in the second, and that gain is counted. One that runs out of steps may have up to 50 meV left. The size correction (after Kumagai and Oba) uses a static permittivity of 10.9 to 11.1 by axis.", "H₂ is taken as no richer than at 1000 K and 1 bar, and all else is at 0 K.", "Only its likeliest places were calculated, so a lower one may have been missed. Only the nearest neighbours are listed, so longer bonds may be left out.", "The remaining notes are on the crystal's structure and ground state.", "The gap in r²SCAN is typically 20 to 30% too narrow, by our tests."], "structure": {"cell": {"a": 5.691, "c": 11.327}, "sites": [["In", "4a", 0, 0, 0], ["Al", "4b", 0, 0, 0.5], ["P", "8d", 0.2773, 0.25, 0.125]], "relaxed_in": "r²SCAN", "starting_structure": "a calculated one from the Alexandria database"}, "values": {"host_band_gap_eV": 2.36, "stable_charges": [1, -1], "transition_levels": [{"charges": "+1/-1", "above_valence_band_eV": 1.4, "below_conduction_band_eV": 0.95}], "formation_energy_with_fermi_level_at_valence_band_top_eV": {"+1": 0.7, "-1": 3.51}, "formation_energy_with_fermi_level_in_mid_gap_eV": 1.88, "growth_for_these_energies": {"favours_the_defect": "most", "chemical_potentials_from_elements_at_0_K_eV": {"H": -0.71}, "in_equilibrium_with": ["H₂ gas at 1000 K and 1 bar"]}}, "ground_state": {"method": "r²SCAN", "program": "our DFT code", "energy_above_hull_meV_per_atom": 0, "magnetic_order": "none"}, "notes_on_the_results": {"notes": ["Aligned by the mean electrostatic potential, HSE06's valence-band top lies 0.28 eV below r²SCAN's, and its conduction-band bottom 0.07 eV above r²SCAN's, whose gap is 2.00 eV with the supercell's settings. Unless it is said below, a deep level stays put while those edges move, so its depth changes by that edge's shift.", "The level (+1/−1) takes more than one electron at once (negative U), and there the charge 0 lies 0.43 eV higher with its electron self-trapped (and its self-interaction taken out).", "At a charge of +1, it has 1 P at 1.41 Å. At a charge of −1, it has 2 Al at 1.89 to 1.93 Å.", "The following capture's numbers are only for information, and aren't settled, since one of its two states is never stable. At a charge of 0 the defect can capture a hole from the valence-band top, which frees 1.83 eV. The atoms then move, by 3.3 amu^½ Å in mass-weighted distance, and give 0.44 eV to phonons, so the emission peaks at 1.39 eV. Of that relaxation, 0.06 eV is the correction for the cell's size, mostly for the ions' polarisation beyond it. The motion and its forces are only those within the cell. By the forces that set off that motion, the phonons' mean energy is 134 meV, and so the Huang–Rhys factor is 3.3. That makes the band 0.57 eV wide at half its height in the cold, and 0.57 eV at 300 K. The two states' parabolas cross 1.1 eV up, which is the classical barrier to capture without light. Any error in HSE06's gap passes into these energies. This capture is at the level (+1/0), 1.83 eV above the valence-band top and 0.52 eV below the conduction-band bottom. That isn't among the levels above, since the state at a charge of 0 misses being stable by 0.43 eV where it comes nearest. In that state the electron traps itself. 35% of its orbital is on one In, with 28% on one P nearby. The In's 3 bonds to P, of 2.49 Å, lengthen by 0.04 Å. The In moves 0.28 Å relative to those neighbours.", "With the Fermi level at the valence-band top, the formation energy is 2.54 eV at a charge of 0. By these runs that charge is never stable."]}, "run_times": {"this_property": ["Our DFT code, r²SCAN single point (8 atoms, 75 k-points): 5 s on 4 vCPUs (AMD EPYC).", "Our DFT code, HSE06 single point with band energies (8 atoms, 75 k-points, bands at 3 k-points): 38 s on 16 vCPUs (AMD EPYC).", "Our DFT code, r²SCAN single point with band energies (8 atoms, 5×5×5 k-mesh, bands at 4 k-points): 6 s on 4 vCPUs (AMD EPYC).", "Our DFT code, r²SCAN DFPT Γ-point phonons, permittivity and Born charges with their ground state (8 atoms, 75 k-points, 7×7×7 k-mesh for the density and further k-points of its own for the field's response): 26 s on 16 vCPUs (AMD EPYC).", "pydefect, finite-size charge corrections, 14 runs: 2 to 3 s each on 4 vCPUs (AMD EPYC), summing to 31 s.", "Its runs, timed or not, include those on the perfect crystal, and any on an element, but not those behind its hull of competing phases."]}}